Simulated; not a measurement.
{"property": "capture of carriers at a defect's level", "host": "diamond", "formula": "C", "space_group": "Fd-3m", "defect": "an interstitial H", "symbol": "H_i", "level": "(+1/0)", "series": ["Capture at the levels of H_i in diamond", "Capture at the (+1/0) level of H_i in diamond, alone and with a neighbouring defect", "Capture at the (+1/0) level of interstitials in diamond", "Capture at the (+1/0) level of interstitial H, in several hosts"], "method": "Every value is calculated by DFT, and not measured, in our plane-wave PAW DFT code. Each is under its method's name: the screened hybrid HSE06; DD-r²SCAN, which is r²SCAN with a share of 1/ε∞ = 0.173 of unscreened exact exchange; the middle-range hybrid HISS; or plain r²SCAN, whose gap is too narrow. The cell has 216 sites, on r²SCAN's lattice, with a shifted 2×2×2 k-mesh and smooth cutoffs centred on 480 eV (HSE06 and HISS) and 510 eV (DD-r²SCAN and r²SCAN). Each charge's start came from a search of many sites, shapes and spins in r²SCAN and HSE06, on an earlier build. HSE06 relaxed those starts. To find two states that a downhill path joins, one charge's structure is then given the other charge and relaxed. Each method relaxed both states at those spins, and followed each along the line through the minima, with closed shells kept unpolarised. Lower electronic states were searched for at both minima's structures, and not at the other points. The points take a looser SCF tolerance than the default, which moved a test's energy by under 0.2 meV. Where the carrier leaves its orbital on the defect, the difference of the two curves is extended as a straight line. Levels have Kumagai and Oba's correction (Phys. Rev. B 89, 195205), and count from that method's own band edges. Cross-sections follow Alkauskas, Yan and Van de Walle (Phys. Rev. B 90, 075202), on each method's anharmonic curves. All take HSE06's electron–phonon coupling with the bands within 26 meV of the edge, uncorrected for the cell's charge, and a point charge's Sommerfeld factor at HSE06's harmonic mean mass. That analysis is by our own code. There is no spin–orbit coupling, dispersion term, vibrational entropy or narrowing of the gap by vibrations.", "lab_check": {"result": "This kind missed most of the marks that were set before it was compared with measurements. Only its levels passed. The figures are HSE06's, mostly for Si, Ge and GaN, and no gate oxide or silicon nitride was checked.", "levels": "Passed in HSE06 and DD-r²SCAN, and missed in the other two. 55 of 57 were found, and missed by 0.13 eV on average (10% of the gap), and by up to 0.67. DD-r²SCAN's missed by 0.13, HISS's by 0.18 and r²SCAN's by 0.28. Differences within a host missed by 0.14 eV, which is 90% of their mean size, though those over 0.2 eV had the right sign in 93% of pairs. The only three in oxides (Ga₂O₃ and ZnO) were all about 0.4 eV too shallow (34 to 71% of their depth). HSE06's gaps of GaN and AlN are 8% too narrow, and the other hybrids' 5 to 16% too wide. Oxides' gaps may be further off.", "relaxation_energies": "Missed. 20 were too large by 0.17 eV on average (53% of the measured mean), as an offset and not a factor, and the other hybrids' were larger still. In GaN about 0.07 eV of that comes from how the measured ones are defined. Changes within a host were good to 28%, and those over 0.1 eV had the right sign in 96% of pairs. Ten phonon energies were 37% too low, largely as they leave out the ions beyond the cell.", "light": "Missed. All 16 energies were too low, by 0.45 eV on average (17%; DD-r²SCAN's missed by 12% and HISS's by 11%) and by up to 1.3 in ZnO, though changes over 0.2 eV within a host all had the right sign. Ten widths in GaN were within 11% on average, but their order was unreliable.", "cross_sections": "Missed badly. 30 of 44 got a value. The 16 that release under three times their relaxation energy were off by a median factor of 10, and by up to 10⁵. The other 14 were off by a median factor of about 6,000, and by up to 10¹⁰ or more, nearly all too low, as were all 7 at attractive centres.", "barriers": "Missed. The cross-sections' own had a value for only 11, which missed by 0.02 eV on average, or as much as their size. Of the 16 classical barriers on the curves, 8 were under 0.1 eV, and the rest were 0.12 to 2.3 eV. So a high barrier or a small cross-section here doesn't show that the real capture is slow."}, "known_error": "A random sample, of 69 levels of 25 defects, was repeated in HSE06 in a cell about twice as large, at one k-point. In gaps over 2 eV the levels moved by 0.3% of the gap on average, the relaxation energies by 1.5% of their mean and the barriers by 5% of theirs. In narrower gaps those were 1.3%, 7% and 27%, the last mostly in a few cases. Cross-sections typically moved under twofold, but at worst by over 10⁵ (in Ge). By the later, fuller set of those repeats, about one in nine distances between the minima, and one in seven Huang–Rhys factors, moved by 10% or more. Searching 26 crossings in all coordinates changed their barriers by about 20% of their mean, and lowered 5 by over 0.1 eV. In a small cell, VASP's HSE06 repeated 172 sums of the two relaxation energies to 0.3% of their mean in the wider gaps, and to 0.5% in the narrower. In one more it ended in another electronic state, and was 55% higher. A barrier that rests on an extended curve is rough. Searching 61 defects again, with three times the random moves, found a lower state at 7 of their 183 stable charges (4%).", "definitions": "Q is the mass-weighted distance along the straight line from the higher charge's minimum (x = 0) to the lower's (x = 1). A charge's relaxation energy is its energy at the other's structure above its own minimum. Its phonon energy is from the cell's curvature along Q about that minimum, and its Huang–Rhys factor counts the phonons in its relaxation. A barrier on the curves is the least classical energy at which the two states meet, with the carrier at its band's edge. Tunnelling or a crossing off the line can make a real activation energy far lower, and a repulsive centre's field adds to it. Marcus's is (released − λ)²/4λ, for the mean relaxation energy λ, where the two are within twofold. A capture is inverted if it releases more than the final charge's relaxation energy. Light's energies are vertical ones, between the level and that band's edge. They're given where they lie in the gap and both charges keep the carrier on the defect, and don't show that it glows. A width is at half height, for a Gaussian. It takes one vibration along the line for all those in the cell, and so is narrower than they would give wherever soft and stiff ones both take part. A cross-section is for direct capture by many phonons alone, into one final structure, and is the coefficient over √(3kT/m), with the density-of-states mass. It leaves out capture through excited or hydrogen-like states, other vibrations, Auger capture and light, so a real one can be far larger. The carrier is taken to be in its band, though many oxides trap holes by themselves. A host's atom between the sites, with an empty site beside it, has sometimes just swung aside by about 1 Å, with its bonds whole. A small v is a vacancy.", "notes_with_values_in_HSE06_unless_they_name_another_method": ["Some of these results are doubtful; see the notes after them."], "band_gap_eV": {"HSE06": 5.3, "DD-r²SCAN": 5.59, "HISS": 6.02, "r²SCAN": 4.36}, "level_above_valence_band_eV": {"HSE06": 1.54, "DD-r²SCAN": 1.55, "HISS": 1.81, "r²SCAN": 0.97}, "distance_between_the_minima_u½Å": {"HSE06": 1.04, "DD-r²SCAN": 0.9, "HISS": 1.01, "r²SCAN": 0.78}, "longest_move_of_an_atom_Å": {"HSE06": 0.56, "DD-r²SCAN": 0.49, "HISS": 0.54, "r²SCAN": 0.45}, "states": [{"charge": 1, "net_spin_μB": 0, "structure_in_HSE06": "One H lies between the sites, with 2 C at 1.15 Å.", "relaxation_energy_eV": {"HSE06": 0.24, "DD-r²SCAN": 0.21, "HISS": 0.25, "r²SCAN": 0.16}, "phonon_energy_meV": {"HSE06": 73, "DD-r²SCAN": 73, "HISS": 73, "r²SCAN": 70}, "Huang_Rhys_factor": {"HSE06": 3.3, "DD-r²SCAN": 2.9, "HISS": 3.5, "r²SCAN": 2.3}}, {"charge": 0, "net_spin_μB": 1, "structure_in_HSE06": "One H lies between the sites, with 2 C at 1.13 Å. Of the host's other atoms, these have drawn apart: C–C from 1.54 to 2.26 Å.", "relaxation_energy_eV": {"HSE06": 1.22, "DD-r²SCAN": 0.96, "HISS": 1.25, "r²SCAN": 0.71}, "phonon_energy_meV": {"HSE06": 116, "DD-r²SCAN": 117, "HISS": 119, "r²SCAN": 114}, "Huang_Rhys_factor": {"HSE06": 10.0, "DD-r²SCAN": 8.2, "HISS": 11.0, "r²SCAN": 6.2}}], "electron_capture": {"reaction": "H_i(+1) + e⁻ → H_i(0)", "centre": "attractive", "energy_released_eV": {"HSE06": 3.75, "DD-r²SCAN": 4.04, "HISS": 4.21, "r²SCAN": 3.39}, "barrier_rests_on_an_extended_curve_in": "HSE06, DD-r²SCAN, HISS and r²SCAN", "emitted_light_eV": {"HSE06": 2.54, "DD-r²SCAN": 3.08, "HISS": 2.96, "r²SCAN": 2.67}, "its_width_at_0_K_eV": {"HSE06": 0.9, "DD-r²SCAN": 0.82, "HISS": 0.94, "r²SCAN": 0.71}, "absorbed_light_that_frees_the_carrier_eV": {"HSE06": 4.0, "DD-r²SCAN": 4.24, "HISS": 4.47, "r²SCAN": 3.55}, "doubts_on_the_cross_section": "In HSE06 the capture releases over three times its relaxation energy, where one vibration gives far too little, and other routes usually take over. An attractive centre often captures much faster through its hydrogen-like states.", "direct_multiphonon_cross_section_at_300_K_cm²": {"HSE06": 7.6e-21, "DD-r²SCAN": 6e-24, "HISS": 8.6e-22, "r²SCAN": 9.7e-24}, "its_range_among_the_hybrids_in_decades": 3.1, "in_HSE06": {"coupling_eV_per_u½Å": 0.016, "coupling_taken_at": "H_i(0)", "Sommerfeld_factor_at_300_K": 17.0, "coefficient_at_300_K_cm³_per_s": 1.3e-13, "cross_section_cm²": {"150 K": 5.9e-21, "450 K": 2.9e-20}, "its_activation_energy_near_300_K_eV": 0.05}}, "hole_capture": {"reaction": "H_i(0) + h⁺ → H_i(+1)", "centre": "neutral", "energy_released_eV": {"HSE06": 1.54, "DD-r²SCAN": 1.55, "HISS": 1.81, "r²SCAN": 0.97}, "barrier_on_the_curves_eV": {"HSE06": "not found, as the level stops moving", "DD-r²SCAN": "not found, as the level stops moving", "HISS": "not found, as the level stops moving", "r²SCAN": "not found, as the level stops moving"}, "emitted_light_eV": {"HSE06": 1.3, "DD-r²SCAN": 1.34, "HISS": 1.55, "r²SCAN": 0.81}, "its_width_at_0_K_eV": {"DD-r²SCAN": 0.16, "r²SCAN": 0.15}, "absorbed_light_that_frees_the_carrier_eV": {"HSE06": 2.76, "DD-r²SCAN": 2.51, "HISS": 3.06, "r²SCAN": 1.68}, "no_cross_section": "The curves give none."}, "agreement_between_methods": {"the_level_lies": {"in the gap's lower half": "HSE06, DD-r²SCAN, HISS and r²SCAN"}, "the_electron's_capture_is": {"inverted": "HSE06, DD-r²SCAN, HISS and r²SCAN"}, "the_hole's_capture_is": {"inverted": "HSE06, DD-r²SCAN, HISS and r²SCAN"}, "range_of_λ_among_the_hybrids_as_percent_of_its_mean": 25}, "atoms_in_HSE06": {"orbital_that_takes_the_carrier": "By Löwdin's projections at x = 0.4 and one k-point, which can make like atoms differ, it has 38% on C2 (mostly p) and 38% on C1 (mostly p), and 2% on the half of the atoms that is furthest from the defect.", "bonds_and_near_distances_that_change_most_Å_from_+1_to_0": ["C1–C2 1.99 → 2.26", "C3–C1 1.540 → 1.485", "C4–C2 1.540 → 1.485", "C7–C9 1.548 → 1.518", "C10–C8 1.548 → 1.518", "C2–C5 1.505 → 1.485", "C6–C1 1.505 → 1.485"], "columns": "atom | place at x = 0, in Å from the defect's middle | move to x = 1, in Å | moments at x = 0 and 1, in μB", "nearest_atoms": ["H1 | 0.00 0.00 0.00 | 0.00 0.39 0.39 | 0.00 0.05", "C1 | -0.57 -0.17 0.98 | -0.08 -0.09 0.07 | 0.00 0.30", "C2 | 0.57 0.98 -0.17 | 0.08 0.07 -0.09 | 0.00 0.30", "C3 | -1.39 -0.99 -0.03 | 0.00 0.00 0.02 | 0.00 0.02", "C4 | 1.39 -0.03 -0.99 | 0.00 0.02 0.00 | 0.00 0.02", "C5 | -0.44 1.76 -0.97 | 0.03 0.02 -0.02 | 0.00 0.02", "C6 | 0.44 -0.97 1.76 | -0.03 -0.02 0.02 | 0.00 0.02", "C7 | -1.35 0.84 1.75 | -0.03 -0.04 0.03 | 0.00 0.02", "C8 | 1.36 1.75 0.84 | 0.03 0.03 -0.04 | 0.00 0.02", "C9 | -2.24 -0.06 2.64 | -0.03 0.00 0.03 | 0.00 0.02", "C10 | 2.24 2.63 -0.06 | 0.03 0.03 0.00 | 0.00 0.02"]}, "curves_in_HSE06": {"columns": "x | Q in u½Å | the cell's energy in eV above its own minimum, of H_i(+1) | of H_i(0). Brackets mark a point that the curve leaves out, as one charge's electrons are changing their state there or before it, and a dash one that wasn't obtained.", "points": ["-1.41 | -1.46 | 0.864 | –", "-0.87 | -0.91 | 0.536 | (2.849)", "-0.53 | -0.55 | 0.226 | 2.795", "0.00 | 0.00 | 0.000 | 1.216", "0.20 | 0.21 | 0.022 | 0.802", "0.40 | 0.41 | 0.070 | 0.478", "0.60 | 0.62 | 0.118 | 0.230", "0.80 | 0.83 | 0.167 | 0.063", "1.00 | 1.04 | 0.243 | 0.000", "1.30 | 1.35 | 0.524 | 0.182", "1.54 | 1.60 | 0.973 | 0.617", "1.81 | 1.87 | 1.735 | 1.393", "2.09 | 2.17 | 2.879 | 2.566"]}, "host_crystal": {"primitive_cell_Å": ["0.0000 1.7799 -1.7799", "-1.7799 -1.7799 0.0000", "0.0000 1.7799 1.7799"], "supercell_matrix": [[-3, 0, 3], [-3, 0, -3], [-3, -6, -3]], "nearest_image_Å": 10.7, "means_over_directions_in_r²SCAN": {"optical_permittivity": 5.78, "static_permittivity": 5.78}, "masses_of_one_band_and_valley_in_HSE06": {"electron": {"density_of_states": 0.48, "harmonic_mean": 0.37}, "hole": {"density_of_states": 0.61, "harmonic_mean": 0.33}}}, "notes_on_the_results": {"notes_with_values_in_HSE06_unless_they_name_another_method": ["In HSE06, DD-r²SCAN, HISS and r²SCAN the level stops moving along the line before it reaches the valence band. An excited state, which an extended curve may follow, or other motions could still take it there, so this doesn't show that holes are captured slowly."]}, "run_times": ["HSE06 relaxation and search for lower electronic states in our DFT code, 3 runs (217 atoms): 26 to 38 s each on one H200.", "HSE06 in our DFT code: both charges' relaxations, the points of both curves, and the searches for lower electronic states (217 atoms): 187 s on one H200.", "HSE06 relaxation of the perfect supercell, and band edges in the primitive cell, in our DFT code (216 atoms): 11 s on one H200.", "HSE06 electron–phonon couplings with the band edges in our DFT code (217 atoms): 119 s on one H200.", "DD-r²SCAN in our DFT code: both charges' relaxations, the points of both curves, and the searches for lower electronic states (217 atoms): 302 s on one H200.", "DD-r²SCAN relaxation of the perfect supercell, and band edges in the primitive cell, in our DFT code (216 atoms): 16 s on one H200.", "HISS in our DFT code: both charges' relaxations, the points of both curves, and the searches for lower electronic states (217 atoms): 326 s on one H200.", "HISS relaxation of the perfect supercell, and band edges in the primitive cell, in our DFT code (216 atoms): 32 s on one H200.", "r²SCAN in our DFT code: both charges' relaxations, the points of both curves, and the searches for lower electronic states (217 atoms): 957 s on 32 vCPUs (AMD EPYC).", "r²SCAN relaxation of the perfect supercell, and band edges in the primitive cell, in our DFT code (216 atoms): 22 s on 32 vCPUs (AMD EPYC)."]}